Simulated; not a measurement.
{"material": "amorphous B₄₃H₂₄N₂₂C₁₁ at 2.698 g/cm³", "family": "covalent amorphous films", "design": {"base": "B", "second": "H", "second_percent": 24, "third": "C", "third_percent": 11, "fourth": "N", "fourth_percent": 22, "packing": 98}, "nominal_atomic_percent": {"B": 43.0, "C": 11.0, "H": 24.0, "N": 22.0}, "method": "Learned potentials (NEPs) cooled 6 melts of about 120 atoms (starting temperature 4000 K) at 35 to 140 K/ps, at the design's density. Of several coolings of each, the amorphous one of lowest energy was annealed by the learned potential PET-MAD. The amorphous ones were 6 from NEP89. r²SCAN+rVV10 then relaxed each glass's atoms at 0 K. Springs hindered gas molecules from forming while it was hot, and where there is Si they also hinder any O from bonding to C or H. The density is an input. So fast a quench leaves far more dangling bonds than a real film has, and the composition may really crystallise or unmix. VASP then calculated the cells in r²SCAN+rVV10 at one k-point, without spin. A cell counts as relaxed if no force is over 0.15 eV/Å. A learned potential proposes how the ions follow a strain or a field, and directions in which it slides are pinned. That can leave one cell's modulus a fifth too high. The moduli are Voigt's averages, an upper bound. Neighbours are counted within 0.4 Å of the sum of their covalent radii but not across four-membered rings, and their means are over the atoms other than hydrogen. The mean bond length averages each kind of bond's median, and leaves out bonds to hydrogen. The formation energy is from the elements' crystals and molecules, whose runs had their own cutoff and k-meshes, with no correction. The electrons' responses are plain r²SCAN's. The spectrum is of independent electrons on a finer mesh, with the empty bands raised by HSE06's shift. The index is at 633 nm, from ε∞ in a finite field, with that spectrum's dispersion. A defect's absorption can pull a cell's index below √ε∞.", "check_against_measurements": {"summary": "Against measurements on deposited films, at their measured densities, this method's mean error, and its root-mean-square error in a change, were: Young's modulus 15% high and 31% (9 cases, and 4 with no value); index 31% high and 76% (10 cases, and 7 with no value); dielectric constant κ 4% low and 23% (13 cases, and 1 with no value). Over amorphous materials of all sorts, they were 1% high and 2% for 50 bond lengths, and 1% high and 13% for 53 coordination numbers. The index did no better than predicting no change. No formation energy or thermal conductivity was compared.", "properties": {"Young's modulus": {"bar": "missed, with an error in a change of 31%, against a bar of 22% and 143% for predicting no change", "least_change_taken_as_resolved": "37%"}, "dielectric constant κ": {"bar": "missed, with an error in a change of 23%, against a bar of 15% and 40% for predicting no change", "least_change_taken_as_resolved": "27%"}, "mean bond length": {"bar": "missed, with an error in a change of 2.7% among films, against a bar of 2% and 22% for predicting no change", "least_change_taken_as_resolved": "4%"}, "mean coordination number": {"bar": "missed, with an error in a change of 13% (15% among films), against a bar of 10% and 69% for predicting no change", "least_change_taken_as_resolved": "17%"}}, "failed": {"refractive index": "an error in a change of 76%, against a bar of 3.5% and 18% for predicting no change"}}, "density_g_per_cm3": {"mean": 2.698, "standard_error": 0.0, "cells": 6}, "youngs_modulus_gpa": {"mean": 419.647, "standard_error": 7.103, "cells": 6}, "refractive_index": {"mean": 2.595, "standard_error": 0.057, "cells": 4}, "static_dielectric_constant": {"mean": 9.345, "standard_error": 0.226, "cells": 4}, "mean_coordination": {"mean": 4.146, "standard_error": 0.023, "cells": 6}, "mean_bond_length_angstrom": {"mean": 1.591, "standard_error": 0.003, "cells": 6}, "formation_energy_ev_per_atom": {"mean": -0.232, "standard_error": 0.007, "cells": 6}, "pressure_gpa": {"mean": 22.191, "standard_error": 0.949, "cells": 6}, "reuss_lower_bound_on_youngs_modulus_gpa": 408.02, "neighbours": {"B": {"B": {"number": 1.348, "median_distance_angstrom": 1.778}, "C": {"number": 0.919, "median_distance_angstrom": 1.58}, "H": {"number": 0.342, "median_distance_angstrom": 1.264}, "N": {"number": 1.703, "median_distance_angstrom": 1.525}}, "C": {"B": {"number": 3.608, "median_distance_angstrom": 1.58}, "C": {"number": 0.152, "median_distance_angstrom": 1.524}, "H": {"number": 0.532, "median_distance_angstrom": 1.088}, "N": {"number": 0.025, "median_distance_angstrom": 1.51}}, "H": {"B": {"number": 0.613, "median_distance_angstrom": 1.264}, "C": {"number": 0.243, "median_distance_angstrom": 1.088}, "N": {"number": 0.37, "median_distance_angstrom": 1.023}}, "N": {"B": {"number": 3.321, "median_distance_angstrom": 1.525}, "H": {"number": 0.403, "median_distance_angstrom": 1.023}}}, "notes_on_the_results": {"remarks": ["HSE06's highest filled and lowest empty levels at Γ, which may be a defect's, lie 2.25, 2.29, 1.59, 1.82 eV apart in the cells. It puts the six levels on each side of the gap 0.75 eV further apart, on average, than r²SCAN does.", "The cells' own indices are 2.645, 2.588, 2.448, 2.709.", "These cells' mean spectrum absorbs at the index's wavelength (α is about 30,000 cm⁻¹), so that figure is the real part."]}, "run_times": ["melt and quenches on learned NEPs in LAMMPS, and an anneal on PET-MAD-S 1.6, 6 runs (119 to 122 atoms): 7,815 to 8,242 s each on 4 vCPUs (AMD EPYC).", "r²SCAN+rVV10 relaxation in VASP, 6 runs (119 to 122 atoms): 358 to 730 s each on 16 vCPUs (AMD EPYC, Intel Xeon).", "r²SCAN response to a field in VASP, 4 runs (119 to 122 atoms): 310 to 690 s each on 16 vCPUs (AMD EPYC, Intel Xeon).", "r²SCAN+rVV10 force constants in VASP, 4 runs (119 to 122 atoms): 555 to 784 s each on 16 vCPUs (AMD EPYC).", "r²SCAN+rVV10 elastic constants in VASP, 6 runs (119 to 122 atoms): 847 to 1,227 s each on 16 vCPUs (AMD EPYC, Intel Xeon).", "HSE06 levels in VASP, 4 runs (119 to 122 atoms): 58 to 118 s each on 16 vCPUs (AMD EPYC, Intel Xeon).", "r²SCAN optical spectrum in VASP, 4 runs (119 to 122 atoms): 278 to 333 s each on 16 vCPUs (AMD EPYC, Intel Xeon)."]}